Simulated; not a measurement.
{"material": "amorphous SiO₂/largely crystalline HfO₂ with an oxide layer of 50% Ca and 50% La", "family": "dipole layers between amorphous silica and largely crystalline hafnia", "design": {"dopant": "Ca", "codopant": "La", "share": 50}, "added_cations_1e14_per_cm2": {"Ca": 3.63, "La": 3.63}, "method": "Learned potentials made this structure. NEP89 quenched the two films, and PET-MAD relaxed them, and then, with every mass set to 25 u, melted the middle of the stack at 5000 K, held it at 3200 K for 4.5 ps, cooled it to 1400 K in 9 ps and then to 100 K, and relaxed it. r²SCAN at 500 eV (PAW, Γ point, dipole correction) then relaxed it for up to 12 steps, towards 0.12 eV/Å. Atoms tagged 0 stayed where the potentials put them, and those tagged 2 moved as one body. The undoped stacks' and crystalline oxides' values were calculated beforehand in the DFT code, with the same PAW files. A threshold shift is the vacuum step of a blank, which is the same stack with a layer of HfO₂, less this stack's.", "check_against_measurements": "This method missed its check: for six elements, differences between mean shifts were 0.32 V off, where 0.25 was allowed and predicting no change gives 0.44. That supports a large change's direction, and not its size. The other quantities are unchecked. No measured shift was compared for Ca.", "limits": "There is no silicon channel, gate metal or fixed charge, and the layer was put at the interface by hand. The potentials have no explicit long-range electrostatics. PET-MAD's energies favour large dipoles more than r²SCAN's do, so it probably exaggerates differences between layers. The slab's free faces can set its gap. The melt's height is fixed by an assumed volume for each oxide, which the added thickness mostly repeats.", "note": "This is one small glass. Its step scatters from glass to glass by 0.6 to 1.2 V, depending on the layer, so only the mean of many is a prediction. A state's shares are as the DFT code divides it among the atoms, and another division would give other shares.", "zero_of_the_shifts": "The blank only adds HfO₂ to HfO₂, which should shift nothing, yet its vacuum step lies 0.26 ± 0.05 V from that of the stack with no layer, for an unknown cause. So the zero of these shifts is unsure by about that much, and those from the blank were mostly more negative than the measured ones.", "threshold_shift_of_all_cells_V": {"mean": -0.722, "standard_error": 0.076, "cells": 127, "mean_from_the_stack_with_no_layer": -0.454}, "r2SCAN": {"vacuum_step_hafnia_less_silica_eV": -0.87, "slab_gap_eV": 4.154, "highest_filled_state_shares": {"Si": 0.01, "O": 0.93, "Hf": 0.02, "La": 0.02, "Ca": 0.01}, "lowest_empty_state_shares": {"Si": 0.01, "O": 0.05, "Hf": 0.0, "La": 0.94, "Ca": 0.0}, "threshold_shift_V": -1.152, "largest_force_left_eV_per_angstrom": 1.371, "dopants": {"Ca": {"effective_coordination_number": 5.36, "oxygen_bond_angstrom": 2.357, "share_of_its_oxygens_on_Si": 0.29, "share_of_its_oxygens_on_Hf": 0.76}, "La": {"effective_coordination_number": 4.39, "oxygen_bond_angstrom": 2.386, "share_of_its_oxygens_on_Si": 0.69, "share_of_its_oxygens_on_Hf": 0.5}}, "Si_O_Si_bridges": 41, "oxygens_on_one_Si": 14, "O_O_bonds": 0}, "structure_from_the_learned_potentials": {"cell_angstrom": [10.5, 10.5, 29.0], "elements": "Si O Si O Si O Si Si O O O Si O Si O O O Si O O O O Si O Si O O O O Si O O O O O O Si Si Si Si Si O O O O O Si O O O O O O O O O Si O O O Si Si O O O Si O Si O O Si Si O O Hf Hf O O Hf O Hf O O O O Hf Hf O Hf O Hf O O Hf O O O O O Hf O Hf O O O O Hf O O O O Hf O O Hf O O Hf Hf O O Hf O Hf Hf O Hf O O O Hf O O O Hf O O O O O O Hf Hf O La O O La La Ca O Ca Ca O O O O O Ca O La O", "tags": "010100001111110111111101100110010010111010000111100000100001010011010010121221122121122112221112211121211111221211112211122212121221221222121222111111111111111111", "positions_angstrom": [[3.743, 9.258, 7.225], [5.152, 0.247, 9.99], [0.996, 9.025, 6.383], [0.976, 2.428, 11.39], [5.669, 6.847, 7.391], [3.729, 0.395, 7.438], [1.188, 6.043, 6.064], [9.689, 3.949, 5.832], [9.701, 10.145, 12.487], [3.322, 7.076, 11.914], [7.175, 10.328, 12.071], [8.706, 0.932, 9.2], [1.409, 7.672, 10.248], [0.615, 4.01, 11.186], [6.398, 7.084, 8.816], [6.957, 1.436, 14.339], [2.2, 0.624, 12.733], [6.591, 0.093, 13.661], [0.25, 4.281, 9.656], [8.655, 9.93, 9.901], [5.868, 2.678, 10.858], [9.351, 3.03, 14.191], [3.985, 4.706, 6.185], [8.83, 1.635, 10.694], [2.053, 1.164, 11.217], [5.349, 4.508, 5.259], [6.988, 3.467, 7.093], [8.795, 5.611, 14.072], [5.631, 7.302, 12.819], [10.188, 5.199, 8.498], [9.614, 4.097, 7.46], [0.629, 7.278, 12.691], [8.946, 6.193, 8.782], [3.477, 3.138, 6.424], [1.728, 5.149, 11.523], [4.702, 2.614, 8.505], [6.312, 4.128, 11.391], [8.9, 5.876, 15.749], [4.811, 1.823, 9.975], [4.295, 1.884, 7.121], [8.805, 4.169, 13.248], [2.595, 9.152, 6.075], [4.532, 5.652, 7.435], [8.241, 4.316, 5.127], [0.747, 9.041, 7.994], [3.333, 1.954, 10.645], [1.717, 6.802, 11.632], [9.013, 7.543, 15.658], [7.63, 5.118, 16.375], [8.18, 1.117, 6.089], [0.695, 7.567, 5.716], [9.844, 1.242, 8.098], [0.072, 10.287, 5.895], [0.232, 5.026, 5.246], [1.71, 10.375, 10.188], [2.716, 5.594, 5.66], [6.854, 4.629, 5.942], [5.634, 1.477, 6.308], [7.288, 1.22, 8.5], [7.301, 4.005, 12.66], [9.772, 1.103, 6.447], [8.654, 0.146, 11.413], [5.046, 8.304, 6.888], [3.22, 8.6, 8.618], [7.086, 4.931, 10.196], [7.627, 6.384, 9.729], [6.85, 6.189, 6.451], [1.728, 8.96, 9.317], [0.929, 5.877, 7.675], [10.278, 2.436, 5.648], [4.454, 6.152, 12.752], [7.044, 1.832, 7.003], [6.922, 10.233, 17.978], [3.084, 3.016, 21.86], [5.56, 1.278, 18.588], [1.835, 6.507, 23.447], [5.938, 4.762, 23.87], [7.078, 4.809, 19.599], [2.772, 10.027, 19.668], [0.689, 4.758, 23.873], [1.836, 3.01, 23.447], [4.27, 1.314, 20.208], [8.334, 3.009, 21.861], [4.219, 2.826, 18.027], [7.244, 9.289, 14.458], [9.747, 8.258, 22.342], [7.086, 3.01, 23.447], [4.445, 6.718, 18.124], [2.967, 2.909, 19.636], [0.691, 8.258, 23.867], [4.498, 8.262, 22.342], [5.613, 10.011, 22.057], [3.84, 4.768, 20.161], [3.313, 0.685, 14.463], [4.325, 10.089, 18.265], [0.691, 1.26, 23.87], [8.332, 6.513, 21.86], [9.437, 1.174, 20.092], [1.479, 6.317, 18.547], [5.5, 8.445, 18.435], [3.132, 4.763, 23.819], [8.169, 6.433, 19.837], [0.361, 6.506, 22.057], [6.431, 8.044, 16.717], [4.297, 8.296, 20.201], [1.781, 8.248, 20.195], [8.222, 10.058, 19.741], [9.519, 8.29, 20.302], [0.363, 3.01, 22.056], [3.082, 10.009, 21.859], [9.369, 9.465, 18.111], [9.748, 4.758, 22.344], [1.702, 3.649, 18.189], [6.93, 1.233, 20.064], [8.165, 9.308, 16.412], [9.21, 0.428, 15.909], [8.383, 1.263, 23.818], [1.834, 10.008, 23.444], [0.374, 8.099, 18.762], [1.783, 1.269, 19.589], [4.232, 2.302, 15.105], [9.748, 1.26, 22.343], [5.94, 1.26, 23.872], [7.084, 6.511, 23.446], [8.175, 2.927, 19.619], [3.133, 8.26, 23.817], [3.121, 6.622, 19.71], [3.132, 1.262, 23.812], [7.031, 8.133, 19.68], [8.38, 4.761, 23.815], [4.498, 4.761, 22.343], [9.467, 3.028, 18.051], [8.383, 8.261, 23.819], [8.332, 10.012, 21.861], [0.023, 4.773, 18.2], [5.612, 3.01, 22.058], [3.083, 6.51, 21.86], [5.941, 8.263, 23.87], [6.875, 2.676, 17.965], [0.359, 10.009, 22.057], [9.612, 4.719, 20.162], [4.5, 1.26, 22.341], [7.086, 10.01, 23.448], [5.612, 6.512, 22.056], [5.562, 8.791, 10.912], [9.789, 4.42, 11.997], [3.336, 9.538, 15.441], [2.792, 3.597, 15.956], [4.894, 8.06, 14.994], [10.464, 1.12, 14.082], [3.97, 5.834, 14.249], [0.318, 1.01, 17.742], [8.015, 2.548, 15.962], [5.015, 10.212, 13.416], [1.53, 9.581, 18.089], [1.702, 1.654, 15.466], [10.312, 5.178, 16.233], [9.392, 6.593, 18.29], [5.846, 4.723, 17.769], [4.964, 4.928, 11.822], [8.985, 7.815, 13.034], [7.77, 7.412, 10.956]]}, "structure_after_r2SCAN": {"cell_angstrom": [10.5, 10.5, 29.0], "elements": "Si O Si O Si O Si Si O O O Si O Si O O O Si O O O O Si O Si O O O O Si O O O O O O Si Si Si Si Si O O O O O Si O O O O O O O O O Si O O O Si Si O O O Si O Si O O Si Si O O Hf Hf O O Hf O Hf O O O O Hf Hf O Hf O Hf O O Hf O O O O O Hf O Hf O O O O Hf O O O O Hf O O Hf O O Hf Hf O O Hf O Hf Hf O Hf O O O Hf O O O Hf O O O O O O Hf Hf O La O O La La Ca O Ca Ca O O O O O Ca O La O", "tags": "010100001111110111111101100110010010111010000111100000100001010011010010121221122121122112221112211121211111221211112211122212121221221222121222111111111111111111", "positions_angstrom": [[3.743, 9.258, 7.225], [5.193, 0.218, 10.01], [0.996, 9.025, 6.383], [1.079, 2.428, 11.39], [5.669, 6.847, 7.391], [3.729, 0.395, 7.438], [1.188, 6.043, 6.064], [9.689, 3.949, 5.832], [9.88, 10.087, 12.359], [3.509, 7.033, 11.79], [7.336, 10.777, 12.239], [8.706, 0.956, 9.208], [1.446, 7.686, 10.259], [0.717, 4.006, 11.13], [6.398, 7.084, 8.816], [6.94, 0.898, 15.124], [2.361, 0.523, 12.607], [6.849, -0.071, 13.837], [0.281, 4.249, 9.617], [8.55, 9.985, 9.97], [5.956, 2.637, 10.8], [9.369, 2.749, 13.934], [3.985, 4.706, 6.185], [8.997, 1.706, 10.65], [2.127, 1.153, 11.134], [5.349, 4.508, 5.259], [6.988, 3.467, 7.093], [8.934, 5.422, 14.073], [5.703, 7.198, 12.94], [10.188, 5.199, 8.498], [9.614, 4.097, 7.46], [0.963, 7.222, 12.774], [8.946, 6.193, 8.782], [3.477, 3.138, 6.424], [1.861, 5.134, 11.392], [4.702, 2.614, 8.505], [6.38, 4.08, 11.346], [9.221, 5.739, 15.719], [4.872, 1.797, 9.95], [4.295, 1.884, 7.121], [8.903, 4.05, 13.164], [2.595, 9.152, 6.075], [4.532, 5.652, 7.435], [8.241, 4.316, 5.127], [0.747, 9.041, 7.994], [3.398, 1.965, 10.607], [1.902, 6.778, 11.575], [9.362, 7.391, 15.563], [7.991, 5.025, 16.464], [8.18, 1.117, 6.089], [0.695, 7.567, 5.716], [9.844, 1.242, 8.098], [0.072, 10.287, 5.895], [0.232, 5.026, 5.246], [1.726, 10.407, 10.106], [2.716, 5.594, 5.66], [6.854, 4.629, 5.942], [5.634, 1.477, 6.308], [7.288, 1.22, 8.5], [7.399, 3.923, 12.584], [9.772, 1.103, 6.447], [8.774, 0.258, 11.45], [5.046, 8.304, 6.888], [3.22, 8.6, 8.618], [7.116, 4.927, 10.168], [7.624, 6.395, 9.719], [6.85, 6.189, 6.451], [1.747, 8.962, 9.3], [0.929, 5.877, 7.675], [10.278, 2.436, 5.648], [4.542, 6.084, 12.721], [7.044, 1.832, 7.003], [7.423, 10.028, 17.858], [3.599, 2.791, 21.656], [6.054, 1.062, 18.402], [2.35, 6.283, 23.242], [6.454, 4.537, 23.666], [7.582, 4.588, 19.532], [3.255, 9.826, 19.471], [1.204, 4.534, 23.668], [2.351, 2.785, 23.242], [4.77, 1.103, 20.004], [8.848, 2.784, 21.656], [4.703, 2.572, 17.806], [7.771, 9.1, 14.156], [10.262, 8.033, 22.138], [7.6, 2.785, 23.242], [4.87, 6.58, 17.843], [3.465, 2.695, 19.402], [1.206, 8.034, 23.662], [5.013, 8.037, 22.138], [6.128, 9.787, 21.852], [4.385, 4.568, 19.883], [3.556, 0.68, 14.258], [4.803, 9.872, 18.068], [1.206, 1.036, 23.665], [8.848, 6.288, 21.655], [9.95, 0.952, 19.916], [1.976, 6.118, 18.307], [6.001, 8.255, 18.261], [3.647, 4.539, 23.614], [8.679, 6.206, 19.641], [0.876, 6.282, 21.852], [6.708, 8.068, 16.403], [4.801, 8.063, 19.996], [2.276, 8.031, 19.982], [8.756, 9.85, 19.548], [10.036, 8.084, 20.092], [0.878, 2.786, 21.852], [3.597, 9.784, 21.654], [9.831, 9.233, 17.866], [10.263, 4.533, 22.139], [2.197, 3.485, 17.983], [7.432, 1.005, 19.898], [8.535, 9.241, 16.215], [9.686, 0.303, 15.735], [8.898, 1.039, 23.614], [2.349, 9.784, 23.239], [0.861, 7.897, 18.539], [2.285, 1.071, 19.37], [4.446, 2.403, 14.532], [10.263, 1.036, 22.138], [6.455, 1.035, 23.667], [7.599, 6.286, 23.241], [8.672, 2.697, 19.474], [3.648, 8.035, 23.612], [3.597, 6.424, 19.498], [3.647, 1.037, 23.607], [7.55, 7.874, 19.437], [8.894, 4.536, 23.61], [5.013, 4.537, 22.139], [9.946, 2.8, 17.868], [8.898, 8.036, 23.614], [8.847, 9.787, 21.656], [0.493, 4.552, 18.01], [6.127, 2.786, 21.853], [3.598, 6.286, 21.655], [6.456, 8.038, 23.665], [7.337, 2.523, 17.891], [0.874, 9.784, 21.852], [10.148, 4.506, 19.955], [5.015, 1.035, 22.136], [7.601, 9.786, 23.243], [6.127, 6.288, 21.851], [5.786, 8.892, 11.147], [9.928, 4.462, 11.98], [3.425, 9.563, 15.304], [3.153, 3.669, 15.624], [4.816, 7.912, 15.101], [10.781, 1.013, 13.914], [3.922, 5.71, 14.17], [0.88, 0.823, 17.439], [8.479, 2.401, 15.979], [5.304, 9.993, 13.427], [2.017, 9.387, 17.898], [2.023, 1.629, 15.27], [10.648, 4.951, 16.039], [9.901, 6.376, 18.091], [6.191, 4.495, 17.816], [5.034, 4.841, 11.824], [9.277, 7.649, 12.97], [7.817, 7.394, 10.966]]}, "run_times": ["melt and quench of 2 cells with the learned potential PET-MAD, 64 runs (162 atoms): 2,109 to 5,651 s each on 4 vCPUs (AMD EPYC, Intel Xeon).", "r²SCAN relaxation, 128 runs (162 atoms): 99 to 1,797 s each on 16 vCPUs (AMD EPYC, Intel Xeon).", "HSE06 single point, 4 runs (162 atoms): 420 to 709 s each on 16 vCPUs (AMD EPYC)."]}